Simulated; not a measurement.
{"formula": "Rh2FeSi", "space_group": "Cmcm", "property": "Bader charges", "method": {"name": "r²SCAN, with Bader's analysis of the density", "program": "our DFT code", "known_error": "In our tests on over 100 crystals, our DFT code's and VASP's mean charges of an element differed by 0.01 e in the median, and by about 0.3 e at most, in perchlorates, where our DFT code's match a calculation with all the electrons."}, "notes": ["A Bader charge is not an oxidation state: in a salt it's usually smaller, and in an alloy it also counts how the atoms share the space.", "Our own script averages the atoms' charges, and gives any maximum of the density on a bond between two like atoms of a non-metal or metalloid to those atoms.", "Electrons between the atoms, as in an electride, count as an atom's unless the density has a maximum there.", "The remaining notes are on the crystal's structure and ground state.", "r²SCAN puts the magnetic metals Cr, Fe and Co too low in energy beside many of their compounds, so one that has been made can seem unstable, most of all where that element is among its competing phases.", "r²SCAN can give a metal moments that are too large, or that the real one lacks, and can choose the wrong order."], "caution": "The crystal's structure or ground state is in some doubt; see the notes after the results.", "values": {"mean_charges_e": {"Rh": -0.78, "Fe": 0.7, "Si": 0.86}, "mean_basin_volumes_Å3": {"Rh": 16.2, "Fe": 10.6, "Si": 9.9}}, "structure": {"cell": {"a": 2.852, "b": 10.611, "c": 6.994}, "sites": [["Rh", "8f", 0, 0.13, 0.0372], ["Fe", "4c", 0, 0.474, 0.25], ["Si", "4c", 0, 0.7494, 0.25]], "relaxed_in": "r²SCAN", "starting_structure": "a calculated one from the Alexandria database"}, "ground_state": {"method": "r²SCAN", "program": "our DFT code", "energy_above_hull_meV_per_atom": 76, "magnetic_order": "ferromagnetic", "kind_of_order_is_decided_in_this_method": false}, "notes_on_the_results": {"notes": ["The remaining notes are on the crystal's structure and ground state.", "Another structure of this formula, one built by analogy with a form of Rh₂FeSn, in space group I4/mmm, lies 26 meV per atom below the crystal.", "The magnetic order is undecided, since the lowest states are too close to rank with confidence."]}, "run_times": {"this_property": ["Our DFT code, r²SCAN single point with Bader charges (8 atoms, 864 k-points, spin-polarised): 55 s on 16 vCPUs (Intel Xeon)."]}}